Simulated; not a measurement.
{"formula": "CaBiFeO5", "space_group": "P2_1/c", "property": "effective masses", "method": {"name": "r²SCAN+U without spin–orbit coupling or phonons, as the bare bands' conductivity masses, averaged over each edge's carriers at 300 K", "program": "The DFT code and BoltzTraP2 26.3.1"}, "notes": ["A carrier's mass is the harmonic mean over directions.", "The distance to the next band is the least at one k-point, among the states within 0.1 eV of the edge.", "Spin–orbit coupling on its heavy atoms can change the masses markedly.", "The moments are held in their order, which a real crystal may have lost at 300 K. Another order, even of nearly the same energy, can halve or double a heavy mass.", "These masses can depend strongly on the U, and with the same U two codes differed by a quarter in one of our tests. Real carriers in such a crystal may hop as small polarons, which are left out.", "Coordinates of k are in the reciprocal axes of the conventional cell.", "The remaining notes are on the crystal's structure and ground state.", "In our tests on oxides, the gap in r²SCAN with a U missed measured ones by 0.5 eV on average, and was about as often too wide as too narrow.", "r²SCAN+U can choose the wrong magnetic order, or give one to a crystal that really has none."], "caution": "Some of these results are doubtful; see the notes after them.", "structure": {"cell": {"a": 5.834, "b": 10.418, "c": 8.444, "beta": 106.97}, "sites": [["Ca", "4e", 0.0298, 0.0985, 0.178], ["Bi", "4e", 0.4855, 0.0986, 0.8436], ["Fe", "4e", 0.3883, 0.6181, 0.0605], ["O", "4e", 0.2284, 0.5207, 0.1863], ["O", "4e", 0.2283, 0.7191, 0.5247], ["O", "4e", 0.2858, 0.0449, 0.0136], ["O", "4e", 0.3341, 0.222, 0.3147], ["O", "4e", 0.3492, 0.5469, 0.8448]], "relaxed_in": "r²SCAN+U (U = 2.5 eV on Fe)", "starting_structure": "a calculated one from the Materials Project"}, "values": {"electron_mass_mₑ": 0.72, "electron_masses_by_direction_mₑ": {"along b": 0.51, "at 7° from [10−1]": 0.82, "at 22° from the normal to the bc plane": 1.0}, "electron_density_of_states_mass_mₑ": 0.71, "effective_density_of_conduction_states_at_300_K_per_cm3": 1.5e+19, "conduction_bottom_at": "Γ", "distance_to_the_next_conduction_band_of_its_spin_eV": 0.5, "hole_mass_mₑ": 11, "hole_masses_by_direction_mₑ": {"along b": 8.7, "at 12° from c": 8.8, "at 12° from the normal to the bc plane": 27}, "hole_density_of_states_mass_mₑ": 10, "effective_density_of_valence_states_at_300_K_per_cm3": 7.9e+20, "valence_top_at": "zone-boundary point k = (0, 0, 0.5)", "distance_to_the_next_valence_band_of_its_spin_eV": 0.24}, "ground_state": {"method": "r²SCAN+U", "program": "dft", "energy_above_hull_meV_per_atom": 91, "magnetic_order": "antiferromagnetic"}, "notes_on_the_results": {"notes": ["The gap of these bands, 1.24 eV, is well under HSE06's, 2.23, but HSE06 can overstate the gaps of such compounds, so either may be the nearer."], "on_the_method": {"known_error": "We have no test on magnets or on bands as narrow as its holes', whose masses depend strongly on the functional and the U, and whose real carriers often hop as small polarons."}}, "run_times": {"this_property": ["r²SCAN+U single point with band energies, 6 runs (32 atoms, 90 k-points, spin-polarised): from 44 s (bands at 1 k-point) to 4.1 min (bands at 320 k-points) on 16 vCPUs (AMD EPYC), summing to 14 min.", "BoltzTraP2, band interpolation and Boltzmann transport (32 atoms, 8 bands, 550 irreducible k-points): 6 s on 4 vCPUs (AMD EPYC).", "Together these used 3.8 vCPU-hours."]}}